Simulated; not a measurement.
{"formula": "MgMn2(PO4)2", "space_group": "P-1", "property": "magnetic ordering temperature, exchange couplings and magnons", "method": {"name": "r²SCAN+U (U = 1.7 eV on Mn) fit to collinear orders' energies, with a classical Monte Carlo", "program": "The DFT code and UppASD 6.0.2", "known_error": "On oxides and fluorides with a U it was mostly too low, and came within a quarter of the measured ordering temperature for 7 of 9 in our first test but only 1 of 11 in a second, where it gave 0.1 to 2 times the measured one, and it was far too high for a ferromagnetic iodide."}, "notes": ["The couplings are from the energies of collinear orders, with the relaxed crystal held. 23 runs were made, in cells of up to 26 atoms. The k-meshes have 32 to 60 points.", "The magnons are from linear spin-wave theory without anisotropy.", "The Curie–Weiss temperature is much rougher than an ordering temperature, and can have the wrong sign where couplings compete.", "A coupling's neighbours are the number of such pairs that an atom of its first site has, on average.", "With the same couplings, quantum spins S would have mean-field and Curie–Weiss temperatures (S + 1)/S times as large as these classical ones.", "With a U the couplings and magnons may still be too strong. Classical spins order too low, which can hide that in the temperature.", "The remaining notes are on the crystal's structure and ground state.", "In our tests on oxides of divalent Mn or Ni, the gap in r²SCAN with a U was mostly too narrow, by up to 1.8 eV.", "r²SCAN+U can choose the wrong magnetic order, or give one to a crystal that really has none."], "caution": "Some of these results are doubtful; see the notes after them.", "values": {"neel_temperature_K": 12, "mean_field_temperature_K": 20, "curie_weiss_temperature_K": -9.2, "model_keeps_the_order": true, "magnon_bandwidth_meV": 2.7, "fastest_magnon_speed_km_per_s": 1.0, "slowest_magnon_speed_km_per_s": 0.41, "mean_spins_with_what_they_induce_μB": {"Mn": 5.0}, "chief_couplings": [{"pair": "Mn–Mn", "distance_Å": 3.36, "neighbours": 1, "spins": "parallel", "J_meV": 1.56}, {"pair": "Mn–Mn", "distance_Å": 3.86, "neighbours": 1, "spins": "opposed", "J_meV": 0.31}, {"pair": "Mn–Mn", "distance_Å": 4.42, "neighbours": 1, "spins": "parallel", "J_meV": 0.01}, {"pair": "Mn–Mn", "distance_Å": 4.73, "neighbours": 1, "spins": "opposed", "J_meV": -0.21}, {"pair": "Mn–Mn", "distance_Å": 4.77, "neighbours": 2, "spins": "opposed", "J_meV": -0.47}, {"pair": "Mn–Mn", "distance_Å": 5.13, "neighbours": 1, "spins": "parallel", "J_meV": -0.17}, {"pair": "Mn–Mn", "distance_Å": 5.53, "neighbours": 2, "spins": "opposed", "J_meV": -0.14}, {"pair": "Mn–Mn", "distance_Å": 5.61, "neighbours": 1, "spins": "opposed", "J_meV": -2.1}, {"pair": "Mn–Mn", "distance_Å": 6.03, "neighbours": 2, "spins": "parallel", "J_meV": -0.02}, {"pair": "Mn–Mn", "distance_Å": 6.33, "neighbours": 2, "spins": "opposed", "J_meV": -0.27}]}, "structure": {"cell": {"a": 4.767, "b": 5.532, "c": 6.329, "alpha": 89.61, "beta": 83.91, "gamma": 71.16}, "sites": [["Mg", "1a", 0, 0, 0], ["Mn", "2i", 0.2734, 0.408, 0.2976], ["P", "2i", 0.3763, 0.2118, 0.7881], ["O", "2i", 0.1938, 0.2685, 0.0097], ["O", "2i", 0.2223, 0.4193, 0.6342], ["O", "2i", 0.3093, 0.7719, 0.1966], ["O", "2i", 0.3638, 0.9474, 0.7254]], "relaxed_in": "r²SCAN+U (U = 1.7 eV on Mn)", "starting_structure": "a calculated one from the Materials Project"}, "ground_state": {"method": "r²SCAN+U", "program": "dft", "energy_above_hull_meV_per_atom": 33, "magnetic_order": "antiferromagnetic"}, "notes_on_the_results": {"notes": ["They are fitted to E = −Σ J e·e over pairs of unit vectors, so a positive J favours parallel spins. There are 12 couplings, out to 7.2 Å, which take in those of longer bonds. Of the couplings, 2 are too small to tell from none, and taken as none. The fit has no separate term for one bond within that reach, at 6.64 Å, so its coupling is either missing or taken in by others. The fit misses the energies by 0.01 meV per spin, where those energies span 5.1 meV per spin.", "All of one atom's couplings add up to: Mn +5.13 meV. In such a sum each counts as positive where it favours this order. In the model, parallel spins lie 3.8 meV per spin above this order, with the structure held.", "In the model this order is stable against every small turn, so no spiral, canting or other order lies lower.", "The remaining notes are on the crystal's structure and ground state.", "Learned potentials relaxed some other structures of this formula and put them higher, and DFT didn't calculate them, so one may still be lower."]}, "run_times": {"this_property": ["r²SCAN+U single point, 21 runs (26 atoms, spin-polarised): from 8 s (32 k-points) to 26 s (36 k-points) on 16 vCPUs (Intel Xeon), summing to 4.9 min.", "r²SCAN+U single point, 2 runs (13 atoms, 60 k-points, spin-polarised): 29 to 40 s each on 4 vCPUs (Intel Xeon).", "UppASD, classical Heisenberg Monte Carlo temperature scan with the model's ground state and spin waves (4 spins and 28 couplings per cell, supercells of some thousands of spins): 20 s on 16 vCPUs (AMD EPYC).", "Together these used 88 vCPU-minutes."]}}